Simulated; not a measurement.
{"formula": "CsPbAlSe3", "space_group": "Cmcm", "property": "relaxed structure and formation energy", "method": {"name": "r²SCAN+rVV10", "program": "dft"}, "notes": ["A learned potential took the relaxation's first steps, and DFT finished it. No distortion of lower symmetry was looked for, except any that an order of spins or orbitals brings, so the crystal may be unstable against one.", "The values with spin–orbit coupling rest on a further run, with no atom moved. All the others leave it out. In our tests on four compounds of Pb, formation energies lay 0.12 eV per atom below measured enthalpies on average without the coupling, and 0.03 below with it.", "The hull is built from a list of measured and predicted phases of these elements, in the same method. Most of those were relaxed by a learned potential and then loosely by DFT, which in a few left the potential's cell as it was.", "Without spin–orbit coupling, which lowers free atoms of Tl, Pb, Bi and Po, the cohesive energy is too high.", "A label such as Se1 counts that element's sites, in the structure's order.", "The formation energy is relative to bcc Cs, fcc Pb, fcc Al and trigonal Se.", "Our list of phases has no other structure of this formula, so none was compared.", "Without spin–orbit coupling, the gap in r²SCAN+rVV10 of a compound of Pb, Bi or Po can be far wider than the real one, as it is in PbTe and Bi₂Te₃.", "With spin–orbit coupling a gap in r²SCAN+rVV10 is usually too narrow, so it needn't be nearer the real one than the gap without."], "structure": {"cell": {"a": 4.147, "b": 15.993, "c": 11.827}, "sites": [["Cs", "4c", 0, 0.2695, 0.25], ["Pb", "4a", 0, 0, 0], ["Al", "4c", 0, 0.5514, 0.25], ["Se", "4c", 0, 0.9579, 0.25], ["Se", "8f", 0, 0.3727, 0.5803]], "relaxed_in": "r²SCAN+rVV10", "before_relaxation": {"source": "a calculated one from the Open Quantum Materials Database", "space_group": "Cmcm", "cell": {"a": 4.217, "b": 16.4, "c": 12.033}, "sites": [["Cs", "4c", 0, 0.2625, 0.25], ["Pb", "4a", 0, 0, 0], ["Al", "4c", 0, 0.5463, 0.25], ["Se", "4c", 0, 0.9552, 0.25], ["Se", "8f", 0, 0.3777, 0.5834]]}}, "values": {"formation_energy_eV_per_atom": -1.067, "energy_above_hull_meV_per_atom": 81, "cohesive_energy_eV_per_atom": 3.69, "band_gap_eV": 1.39, "gap_is_direct": false, "least_direct_gap_eV": 1.5, "density_g_per_cm3": 5.11, "volume_Å3_per_atom": 32.68, "magnetic_order": "none", "formation_energy_with_spin_orbit_eV_per_atom": -1.028, "band_gap_with_spin_orbit_eV": 1.18, "least_direct_gap_with_spin_orbit_eV": 1.27, "dimensions_of_bonding": 3, "is_polar": false, "nearest_neighbours_Å": {"Al–Se": 2.35, "Pb–Se": 3.03, "Cs–Se": 3.66}, "neighbours": {"Cs": "8 Se (2 at 3.66, 4 at 3.67 and 2 at 4.24 Å), 2 Al at 4.06 Å and 2 Cs at 4.15 Å [1 more Se at 4.98 Å]", "Pb": "6 Se (2 at 3.03 and 4 at 3.06 Å) [PbSe₆ octahedron, angles 81 to 99°]", "Al": "4 Se (2 at 2.35 and 2 at 2.56 Å) [AlSe₄ tetrahedron, angles 108 to 118°]", "Se1": "2 Al at 2.56 Å (108° apart), 2 Pb at 3.03 Å and 2 Cs at 3.66 Å", "Se2": "1 Al at 2.35 Å, 2 Pb at 3.06 Å and 3 Cs (2 at 3.67 and 1 at 4.24 Å)"}, "shortest_distances_of_other_pairs_Å": {"Pb–Al": 3.7}, "lowest_mixture_of_other_formulas": [{"formula": "CsAlSe2", "space_group": "C2/c", "share_of_atoms": 0.667, "formation_energy_eV_per_atom": -1.388, "structure_is_from": "OQMD"}, {"formula": "PbSe", "space_group": "Fm-3m", "share_of_atoms": 0.333, "formation_energy_eV_per_atom": -0.669, "structure_is_from": "the Materials Project"}], "energy_above_that_mixture_meV_per_atom": 81}, "notes_on_the_results": {"notes": ["Through its 6 Se, Pb shares edges with 2 Pb and 4 Al, and corners with 2 Pb (Pb–Se–Pb 154°). Through its 4 Se, Al shares edges with 4 Pb, and corners with 2 Al (Al–Se–Al 108°). That count leaves out Cs.", "No moments survive from a start with parallel spins.", "The band gap is indirect, from a point near k = (0.17, 0, 0) to the zone-boundary point k = (0, 1, 0). The least direct gap lies at the zone-boundary point k = (0, 1, 0). Here k is in the reciprocal axes of the conventional cell."], "on_the_method": {"known_error": "On compounds with a large volume per atom in our tests, it missed measured formation enthalpies by 0.06 eV per atom and volumes by 1.7% on average. Its competing phases and elements may have used any of our builds. Put on one zero, their energies agreed within 0.13 meV per atom in nine of ten, but about one magnetic run in fifty ended in another state."}}, "run_times": {"relaxation_and_ground_state": ["The learned potential PET-MAD, first guess at the structure, which DFT may not use (12 atoms): 18 s on 4 vCPUs (AMD EPYC).", "r²SCAN+rVV10 single point, 3 runs (12 atoms): from 13 s (20 k-points) to 26 s (120 k-points) on 4 vCPUs (Intel Xeon), summing to 56 s.", "r²SCAN+rVV10 relaxation (12 atoms, 24 k-points, 6 steps): 35 s on 4 vCPUs (Intel Xeon).", "r²SCAN+rVV10 single point with band energies (12 atoms, 24 k-points, bands at 50 k-points): 15 s on 16 vCPUs (Intel Xeon).", "r²SCAN+rVV10 single point with band energies (12 atoms, 24 k-points, bands at 12 k-points): 23 s on 4 vCPUs (Intel Xeon).", "r²SCAN+rVV10+SOC single point with band energies, 2 runs (12 atoms, 20 k-points): 13 s (bands at 9 k-points) and 22 s (with a search for the band edges over many further k-points) on 16 vCPUs (Intel Xeon).", "Together these used 22 vCPU-minutes."]}}